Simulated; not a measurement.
{"material": "amorphous Al₀.₆Zr₀.₄O₁.₇ on Si", "family": "amorphous insulators on silicon, germanium and other cubic channels", "design": {"channel": "Si", "host": "Al", "guest": "Zr", "share": 0.4, "nitrogen": 0}, "what": "band alignment of amorphous Al₀.₆Zr₀.₄O₁.₇ and Si(001), as the mean of 10 stacks", "method": "A stack is periodic, with two abrupt interfaces on Si(001), and has no native oxide, interlayer, hydrogen or fixed charge. The insulator has just enough extra anions to take the electrons of the faces' cut bonds. The insulator was melted and quenched between the faces by the learned potential PET-MAD, with every mass set to 25 u, under restraints that keep the channel whole, its back bonds free of anions, the anions apart and the film unpolarised. Then r²SCAN relaxed it for up to about eight steps at one k-point, with the channel's inner planes held, and lined up the two sides by the potentials at their atoms. The insulator's edges are medians over 6 cells of the glass alone, which PET-MAD quenched and r²SCAN relaxed. They are from PBE0 with 1/ε∞ of exact exchange, in one snapshot of PET-MAD's zero-point and 300 K vibrations. The channel's edges are HSE06's at r²SCAN's lattice, with the valence edge raised as spin–orbit coupling raises r²SCAN's. The code is our DFT code, but for the channel's lattice and spin–orbit shift and the glass's ε∞, which are VASP's. The optical permittivity is from r²SCAN in VASP.", "check_against_measurements": {"summary": "This method failed its check, against internal photoemission from one group on 12 channels and photoemission from seven groups on silicon. Between channels, a change in the insulator's conduction edge over the channel's valence edge was 0.68 eV off (root mean square), where 0.5 was allowed and predicting no change gives 0.70. A change of insulator was 0.69 eV off for electrons, against 0.64, and 0.87 for holes, against 0.92. Without silica, both were about twice as far off as predicting no change. Against internal photoemission, the conduction edges of insulators other than silica lay 0.5 eV too low on silicon, on average, and 0.5 eV too high on germanium. Barriers for holes were 0.7 eV too high on average, and Al₂O₃'s and HfO₂'s on silicon 0.9 to 2.3 eV too high. Nine of the alloy channels weren't compared, SiGe among them. The channel's gap, which the barrier for electrons subtracts, is unchecked, as are the density, the permittivity and the bonds.", "properties": {}}, "caveats": ["The potential feels no long-range field, and it sets where the ions near the interface end up, and so the interface's dipole. Melting eight pairs again in r²SCAN moved their mean barriers by up to 0.7 eV, and the standard errors leave that out.", "A stack has a gap if r²SCAN gives it over 0.3 eV at its one k-point. The others are averaged in, and the mean is unsound if they are the majority.", "By our own rule, a cell is partly crystallised if its cations' strongest Bragg peak is over half a perfect crystal's. Glassy ones have 0.15 to 0.4 of it, and some lie between.", "The hybrid's gaps of these glasses can miss those of real films by about 2 eV either way. Silica's is 9.9 eV against a measured 8.9 (Afanas'ev and Stesmans, 2000)."], "why_null": "On silicon, melts by this potential put the conduction edges of Al₂O₃, AlN and ZrO₂ 0.9 to 1.7 eV below those from internal photoemission, so such melts' barriers are left null where the cations are mostly Al or mostly Zr.", "against_photoemission": "This very pair wasn't compared. In the check's Al₂O₃ on Si, the insulator's conduction edge over the channel's valence edge is 1.37 eV below the median of 4 series of measurements (whose values span 0.6 eV), and the barrier for holes is 1.87 eV above the median of 6 series of measurements (whose values span 1.0 eV). This design may miss by another amount.", "percent_of_stacks_with_a_gap": 100.0, "channel_gap_ev": 1.117, "values": {"electron_barrier_ev": null, "hole_barrier_ev": null, "insulator_gap_ev": 6.637, "density_g_cm3": 4.009, "optical_permittivity": 3.429}, "standard_errors_of_sampling": {"electron_barrier_ev": null, "hole_barrier_ev": null, "insulator_gap_ev": 0.129, "density_g_cm3": 0.057, "optical_permittivity": 0.051}, "standard_deviation_between_stacks_ev": 0.372, "with_the_glass_edges_from": {"r2scan": {"electron_barrier_ev": null, "hole_barrier_ev": null}, "hse06": {"electron_barrier_ev": null, "hole_barrier_ev": null}, "dielectric_dependent_pbe0_at_rest": {"electron_barrier_ev": null, "hole_barrier_ev": null}}, "partly_crystallised_but_counted_with_the_rest": {"stacks": "0 of 10", "cells_of_the_glass": "0 of 6"}, "definitions": "The barrier for holes is the channel's valence edge less the insulator's, and that for electrons is the insulator's conduction edge less the channel's. By our own rule, the glass's valence edge passes over one filled level for every 20 anions, which in oxides usually puts it 0.2 to 0.7 eV under the highest, and with nitrogen can put it further. Its conduction edge passes over up to as many empty levels that are spread over fewer than ten atoms.", "run_times": ["r²SCAN and HSE06 on the channel's crystal in our DFT code (8 atoms): 26 s on 16 vCPUs (Intel Xeon).", "melt, quench and vibrations of the glass with PET-MAD, 6 runs (108 atoms): 985 to 3,198 s each on 4 vCPUs (AMD EPYC, Intel Xeon).", "r²SCAN relaxation of the glass in our DFT code, 6 runs (108 atoms): 69 to 282 s each on 16 vCPUs (AMD EPYC, Intel Xeon).", "levels of the glass in our DFT code, once with HSE06 and twice with dielectric-dependent PBE0, 6 runs (108 atoms): 236 to 320 s each on 16 vCPUs (AMD EPYC).", "melt and quench of the insulator on the channel with PET-MAD, 10 runs (231 atoms): 804 to 1,503 s each on 16 vCPUs (AMD EPYC, Intel Xeon).", "r²SCAN relaxation of the stack in our DFT code, 10 runs (231 atoms): 102 to 413 s each on 16 vCPUs (AMD EPYC, Intel Xeon)."]}